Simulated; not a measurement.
{"formula": "ZrMoO4", "space_group": "C2/m", "property": "refractive index and optical absorption", "method": {"name": "r²SCAN+U by independent particles, moved to HSE06's gap, without excitons, local fields, phonons or spin–orbit coupling", "program": "dft", "known_error": "We have no test on magnets, and in our tests on 54 other crystals with direct gaps over 1.2 eV, it missed the refractive index measured below the gap by 3% on average."}, "notes": ["Those differ slightly, which adds to the error of any difference between the runs, and can by itself fail a check.", "In a magnet one shift for all transitions is crude, and those within an ion's own shell, which colour many such crystals, are missing.", "The onsets share the error of HSE06's gap. In our one test on a magnet of a 4d or 5d metal HSE06's gap was about 2 eV wider than the measured one, and in 44 magnetic insulators of 3d metals it missed by 0.7 eV on average.", "The remaining notes are on the crystal's structure and ground state.", "The gap in r²SCAN+U may be too narrow, but a U on Mo or W can also open a gap in a crystal that is really a metal.", "r²SCAN+U can choose the wrong magnetic order, or give one to a crystal that really has none.", "With a U, an order of the d orbitals can distort a crystal far more than it really does."], "caution": "Some of these results are doubtful; see the notes after them.", "structure": {"cell": {"a": 6.772, "b": 6.723, "c": 3.236, "beta": 91.34}, "sites": [["Zr", "2a", 0, 0, 0], ["Mo", "2d", 0, 0.5, 0.5], ["O", "4h", 0, 0.1984, 0.5], ["O", "4i", 0.3116, 0, 0.0122]], "relaxed_in": "r²SCAN+U (U = 2.7 eV on Mo)", "starting_structure": "a calculated one from the Alexandria database"}, "values": {"refractive_index_at_long_wavelengths": 2.36, "electronic_permittivity": 5.58, "refractive_index_at_589_nm": 2.42, "refractive_index_at_589_nm_by_polarisation": {"at 12° from a": 2.29, "at 34° from b": 2.37, "at 32° from c": 2.6}, "birefringence_at_long_wavelengths": 0.361, "birefringence_at_589_nm": 0.314, "abbe_number": null, "onset_of_direct_absorption_at_1_per_μm_eV": 1.71, "onset_above_band_gap_eV": 0.02, "onset_of_direct_absorption_at_10_per_μm_eV": 3.69, "direct_absorption_at_589_nm_per_μm": 4.9, "efficiency_of_an_ideal_solar_cell_0.5_μm_thick_by_direct_absorption_percent": 24.4}, "ground_state": {"method": "r²SCAN+U", "program": "dft", "energy_above_hull_meV_per_atom": 67, "magnetic_order": "antiferromagnetic"}, "notes_on_the_results": {"notes": ["Every transition is moved up by 0.19 eV, which makes the least direct gap 1.71 eV, as in HSE06. The band gap in HSE06 is 1.69 eV, and without phonons nothing is absorbed between the two.", "The transition across r²SCAN+U's least direct gap is weak: its Kane energy 2|p|²/m is 0.30 eV, as a mean over polarisations. No transition at that point up to 3.0 eV higher has a mean Kane energy of 1 eV.", "Some polarisation reaches 1 per μm at 1.71 eV, but from 2.59 to 2.86 eV none does, and only at 3.18 eV do they all. The first polarisation lies at 27° from c and the last at 14° from a, 80° apart. In between, the strongest absorption falls back to 0.13 per μm, at 2.81 eV.", "Up to 9 eV, the mean ε₂, smoothed, has peaks of 1.3 at 1.9 eV, 3.8 at 4.0 eV and 5.7 at 6.8 eV.", "Light of 589 nm lies above the direct gap, so the index there is the real part of a complex one, which we haven't tested and which can change fast with the wavelength. The mean index doesn't rise from 656 nm to 486, where it is 2.47 and 2.14, so it has no Abbe number.", "Sunlight (AM1.5G) offers 22.7 mA/cm² above the band gap of 1.69 eV, of which a film 500 nm thick on a mirror, with no reflection at its front, absorbs 19.1. With only the radiative loss of a perfect absorber with that gap, a film's efficiency would be 24.4%.", "A weaker band lies below the main absorption, and the onset at 1 per μm may be either's.", "HSE06 can hold up moments and open a false gap in a compound of a 4d or 5d metal that is really a metal, as many ruthenates and molybdates are.", "The remaining notes are on the crystal's structure and ground state.", "The crystal's relaxation began in space group Cmmm with 6 atoms in the primitive cell, and didn't keep that symmetry.", "A U works against bonds between atoms of Mo or W, and favours moments in their place: in our tests with r²SCAN, it removed the pairs of MoO₂'s measured structure, and took the real La₂Mo₂O₇ from 9 to 67 meV per atom above the hull. Here such atoms have moments and lie near enough to bond, so those moments, the structure and any gap may be false, and the crystal may seem more stable than it is."]}, "run_times": {"this_property": ["HSE06 single point with band energies (12 atoms, 60 k-points, bands at 7 k-points, spin-polarised): 43 s on 16 vCPUs (AMD EPYC).", "PBEsol+U single point, 2 runs (12 atoms, 18 k-points, spin-polarised): 7 to 8 s each on 4 vCPUs (AMD EPYC).", "PBEsol+U search for the lowest filling of the orbitals (12 atoms, 18 k-points, spin-polarised, light settings): 21 s on 4 vCPUs (AMD EPYC).", "HSE06 single point with band energies (12 atoms, 60 k-points, bands at 7 k-points, spin-polarised): 3.5 min on 16 vCPUs (AMD EPYC).", "r²SCAN+U single point with independent-particle optics, 2 runs (12 atoms, 256 k-points, spin-polarised): 29 s (1 k-point for the optics, 38 empty bands) and 6.8 min (54 empty bands) on 16 vCPUs (AMD EPYC).", "Together these used 3.1 vCPU-hours."]}}